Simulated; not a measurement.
{"formula": "Sr2CmRuO6", "space_group": "P2_1/c", "property": "relaxed structure and formation energy", "method": {"name": "r²SCAN", "program": "dft", "known_error": "On compounds of Pa to Cm in our tests, with or without rVV10, it missed over 50 measured formation enthalpies by 0.07 to 0.08 eV per atom and 147 volumes by 2.2% on average."}, "notes": ["DFT took every step of the relaxation. No distortion of lower symmetry was looked for, except any that an order of spins or orbitals brings, so the crystal may be unstable against one.", "The values with spin–orbit coupling rest on a further run, with no atom moved and the spins started along c. All the others leave it out. With Pa to Cm we haven't tested the coupling's effect on the formation energy against measurement, and it can differ much between functionals and between programs.", "The hull is built from a list of measured and predicted phases of these elements, in the same method. Most of those were relaxed by a learned potential and then loosely by DFT, which in a few left the potential's cell as it was.", "In our tests the cohesive energies of 22 transition metals missed by 0.4 eV per atom on average, and a compound carries its elements' errors in proportion.", "In our tests the cohesive energies of Th to Cm missed by up to 1 eV per atom.", "The density takes Cm's mass number as 247.", "A label such as O1 counts that element's sites, in the structure's order.", "Nearly all the compounds of Cm from which the hull is built are copies of like elements' compounds, so a missing competing phase is likelier than usual.", "Curium has no stable isotope, so this crystal is radioactive.", "Its two gaps alone don't show whether spin–orbit coupling has inverted the bands.", "With spin–orbit coupling a gap in r²SCAN is usually too narrow, unless the bands are inverted, so it needn't be nearer the real one than the gap without.", "The magnetic orders were compared without spin–orbit coupling, which is strong on Ru, and can change which is lowest.", "r²SCAN can choose the wrong magnetic order, or give one to a crystal that really has none."], "caution": "Some of these results are doubtful; see the notes after them.", "structure": {"cell": {"a": 5.81, "b": 5.888, "c": 10.049, "beta": 124.82}, "sites": [["Sr", "4e", 0.2609, 0.0405, 0.7509], ["Cm", "2a", 0, 0, 0], ["Ru", "2d", 0.5, 0, 0.5], ["O", "4e", 0.1885, 0.0228, 0.27], ["O", "4e", 0.2726, 0.6931, 0.0422], ["O", "4e", 0.3556, 0.2287, 0.0446]], "relaxed_in": "r²SCAN", "before_relaxation": {"source": "a guess, made by putting other elements into another crystal's structure, with its cell estimated from like compounds, by learned potentials and a fit to DFT's volumes", "space_group": "P2_1/c", "cell": {"a": 5.807, "b": 5.867, "c": 10.047, "beta": 124.92}, "sites": [["Sr", "4e", 0.2604, 0.0397, 0.7506], ["Cm", "2a", 0, 0, 0], ["Ru", "2d", 0.5, 0, 0.5], ["O", "4e", 0.1883, 0.0241, 0.2704], ["O", "4e", 0.2732, 0.6927, 0.0423], ["O", "4e", 0.357, 0.2293, 0.0455]]}}, "values": {"formation_energy_eV_per_atom": -2.626, "energy_above_hull_meV_per_atom": 0, "cohesive_energy_eV_per_atom": 5.7, "band_gap_eV": 0.55, "gap_is_direct": true, "least_direct_gap_eV": 0.55, "density_g_per_cm3": 7.29, "volume_Å3_per_atom": 14.11, "magnetic_order": "ferrimagnetic", "kind_of_order_is_decided_in_this_method": true, "net_moment_μB_per_formula_unit": 4.0, "formation_energy_with_spin_orbit_eV_per_atom": -2.628, "band_gap_with_spin_orbit_eV": 0.2, "dimensions_of_bonding": 3, "is_polar": false, "nearest_neighbours_Å": {"Ru–O": 1.96, "Cm–O": 2.28, "Sr–O": 2.53}, "neighbours": {"Sr": "8 O at 2.53 to 2.94 Å [2 more O at 3.34 to 3.36 Å]", "Cm": "6 O (4 at 2.28 and 2 at 2.29 Å) [CmO₆ octahedron]", "Ru": "6 O (4 at 1.96 and 2 at 1.97 Å) [RuO₆ octahedron]", "O1": "1 Ru at 1.96 Å, 1 Cm at 2.28 Å and 2 Sr at 2.53 and 2.63 Å", "O2": "1 Ru at 1.96 Å, 1 Cm at 2.28 Å and 3 Sr (1 at 2.54, 1 at 2.77 and 1 at 2.94 Å)", "O3": "1 Ru at 1.97 Å, 1 Cm at 2.29 Å and 3 Sr (1 at 2.54, 1 at 2.78 and 1 at 2.90 Å)"}, "shortest_distances_of_other_pairs_Å": {"Sr–Ru": 3.4, "Sr–Cm": 3.41}, "lowest_mixture_of_other_formulas": [{"formula": "Sr4Ru2O9", "space_group": "P321", "share_of_atoms": 0.75, "formation_energy_eV_per_atom": -2.319, "structure_is_from": "the Materials Project"}, {"formula": "Cm2O3", "space_group": "Ia-3", "share_of_atoms": 0.25, "formation_energy_eV_per_atom": -3.499, "structure_is_by_analogy": true}], "energy_above_that_mixture_meV_per_atom": -12}, "notes_on_the_results": {"notes": ["Through its 8 O, Sr shares faces with 1 Cm and 1 Ru, edges with 4 Sr, 2 Cm and 2 Ru, and corners with 6 Sr, 1 Cm and 1 Ru. Through its 6 O, Cm shares faces with 2 Sr, edges with 4 Sr, and corners with 2 Sr and 6 Ru. Through its 6 O, Ru shares faces with 2 Sr, edges with 4 Sr, and corners with 2 Sr and 6 Cm.", "The formation energy is relative to fcc Sr (ferromagnetic in r²SCAN, unlike the real metal; the moments lower that metal by about 8 meV per Sr atom), antiferromagnetic distorted double hcp Cm, hcp Ru and O₂ molecules.", "Another structure of this formula, one built by analogy with a form of Sr₂GdRuO₆, in space group C2/m, lies 8 meV per atom above the crystal.", "The relaxed crystal is itself among the listed phases, one built by analogy with a form of Sr₂GdRuO₆.", "The band gap is direct, at Γ. Both edges of the gap belong to the majority spin.", "Without a U, the gap in r²SCAN of a compound with moments on an open d shell can be several times too narrow."]}, "run_times": {"relaxation_and_ground_state": ["r²SCAN single point (20 atoms, 36 k-points, spin-polarised): 44 s on 4 vCPUs (Intel Xeon).", "r²SCAN single point, 26 runs (spin-polarised): from 8 s (20 atoms, 48 k-points, light settings) to 3.0 min (20 atoms, 150 k-points) on 16 vCPUs, summing to 16 min.", "r²SCAN relaxation, 3 runs (spin-polarised): from 1.8 min (20 atoms, 72 k-points, 6 steps) to 4.0 min (40 atoms, 32 k-points, 7 steps) on 16 vCPUs, summing to 7.9 min.", "r²SCAN single point with band energies, 3 runs (20 atoms, spin-polarised): from 32 s (48 k-points, bands at 13 k-points) to 95 s (150 k-points, bands at 150 k-points) on 16 vCPUs (Intel Xeon), summing to 3.5 min.", "r²SCAN+SOC single point with band energies, 2 runs (20 atoms, 48 k-points): 5.1 min (with a search for the band edges over many further k-points) and 5.4 min (bands at 13 k-points) on 16 vCPUs.", "Together these used 10 vCPU-hours."]}}